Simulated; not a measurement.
{"formula": "YScZn", "space_group": "Pnma", "property": "relaxed structure and formation energy", "method": {"name": "r²SCAN", "program": "dft", "known_error": "On alloys and other crystals with few anions or none in our tests, it missed measured formation enthalpies by 0.05 eV per atom and volumes by 1.5% on average. Its competing phases and elements may have used any of our builds. Put on one zero, their energies agreed within 0.13 meV per atom in nine of ten, but about one magnetic run in fifty ended in another state."}, "notes": ["A learned potential took the relaxation's first steps, and DFT finished it. No distortion of lower symmetry was looked for, except any that an order of spins or orbitals brings, so the crystal may be unstable against one.", "The hull is built from a list of measured and predicted phases of these elements, in the same method. Most of those were relaxed by a learned potential and then loosely by DFT, which in a few left the potential's cell as it was.", "In our tests the cohesive energies of 22 transition metals missed by 0.4 eV per atom on average, and a compound carries its elements' errors in proportion.", "The states at the Fermi level are averaged over about 0.1 eV.", "The formation energy is relative to hcp Y (ferromagnetic in r²SCAN, unlike the real metal; the moments lower that metal by about 40 meV per Y atom), hcp Sc (ferromagnetic in r²SCAN, unlike the real metal; the moments lower that metal by about 40 meV per Sc atom) and hcp Zn.", "Our list of phases has no other structure of this formula, so none was compared."], "structure": {"cell": {"a": 6.311, "b": 4.969, "c": 8.819}, "sites": [["Y", "4c", 0.1797, 0.25, 0.0796], ["Sc", "4c", 0.0131, 0.25, 0.6989], ["Zn", "4c", 0.2086, 0.25, 0.4065]], "relaxed_in": "r²SCAN", "before_relaxation": {"source": "a calculated one from the Open Quantum Materials Database", "space_group": "Pnma", "cell": {"a": 6.289, "b": 4.974, "c": 8.867}, "sites": [["Y", "4c", 0.1793, 0.25, 0.0786], ["Sc", "4c", 0.0136, 0.25, 0.7013], ["Zn", "4c", 0.2046, 0.25, 0.4063]]}}, "values": {"formation_energy_eV_per_atom": -0.281, "energy_above_hull_meV_per_atom": 4, "cohesive_energy_eV_per_atom": 3.49, "band_gap_eV": 0.0, "states_at_fermi_level_per_eV_per_atom": 0.25, "unenhanced_sommerfeld_coefficient_mJ_per_K2_per_mol_of_atoms": 0.59, "density_g_per_cm3": 4.79, "volume_Å3_per_atom": 23.05, "magnetic_order": "none", "dimensions_of_bonding": 3, "is_polar": false, "nearest_neighbours_Å": {"Sc–Zn": 2.86, "Y–Zn": 2.89}, "neighbours": {"Y": "5 Zn at 2.89 to 3.34 Å, 6 Sc at 3.23 to 3.52 Å and 2 Y at 3.64 Å", "Sc": "5 Zn (1 at 2.86, 2 at 3.00 and 2 at 3.55 Å), 6 Y at 3.23 to 3.52 Å and 2 Sc at 3.28 Å", "Zn": "5 Sc (1 at 2.86, 2 at 3.00 and 2 at 3.55 Å) and 5 Y at 2.89 to 3.34 Å"}, "shortest_distances_of_other_pairs_Å": {"Zn–Zn": 3.98}, "lowest_mixture_of_other_formulas": [{"formula": "Sc2Zn", "space_group": "Pnma", "share_of_atoms": 0.5, "formation_energy_eV_per_atom": -0.295, "structure_is_from": "OQMD"}, {"formula": "Y2Zn", "space_group": "Pnma", "share_of_atoms": 0.5, "formation_energy_eV_per_atom": -0.273, "structure_is_from": "OQMD"}], "energy_above_that_mixture_meV_per_atom": 4}, "notes_on_the_results": {"notes": ["The relaxed crystal is itself among the listed phases, one from OQMD.", "No lower state came from starting with parallel or opposed spins.", "It has no gap, as the valence and conduction bands overlap, by at least 0.36 eV."]}, "run_times": {"relaxation_and_ground_state": ["The learned potential PET-MAD, first guess at the structure, which DFT may not use (12 atoms): 10 s on 4 vCPUs (AMD EPYC).", "r²SCAN single point, 9 runs: from 12 s (12 atoms, 36 k-points, spin-polarised) to 44 s (24 atoms, 60 k-points, spin-polarised, light settings) on 4 vCPUs, summing to 3.7 min.", "r²SCAN single point, 3 runs: from 6 s (12 atoms, 120 k-points, spin-polarised, light settings) to 22 s (24 atoms, 60 k-points, spin-polarised, light settings) on 16 vCPUs (AMD EPYC), summing to 37 s.", "r²SCAN single point (12 atoms, 120 k-points, light settings): 3 s on one H100 GPU.", "r²SCAN relaxation (12 atoms, 144 k-points, 5 steps): 18 s on 4 vCPUs (AMD EPYC 9R45).", "r²SCAN single point with band energies, 2 runs (12 atoms, 180 k-points): 3 s (bands at 148 k-points) and 3 s (bands at 491 k-points) on one H100 GPU.", "r²SCAN single point with band energies, 2 runs (12 atoms, 180 k-points): 16 s (bands at 33 k-points) and 31 s (bands at 25 k-points) on 4 vCPUs.", "Together these used 30 vCPU-minutes and 10 s of an H100."]}}